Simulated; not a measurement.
{"formula": "MgTi2Ga2", "space_group": "P4/mbm", "property": "relaxed structure and formation energy", "method": {"name": "r²SCAN", "program": "dft", "known_error": "On alloys and other crystals with few anions or none in our tests, it missed measured formation enthalpies by 0.05 eV per atom and volumes by 1.5% on average. Its competing phases and elements may have used any of our builds. Put on one zero, their energies agreed within 0.13 meV per atom in nine of ten, but about one magnetic run in fifty ended in another state."}, "notes": ["A learned potential took the relaxation's first steps, and DFT finished it. No distortion of lower symmetry was looked for, except any that an order of spins or orbitals brings, so the crystal may be unstable against one.", "The hull is built from a list of measured and predicted phases of these elements, in the same method. Most of those were relaxed by a learned potential and then loosely by DFT, which in a few left the potential's cell as it was.", "In our tests the cohesive energies of 22 transition metals missed by 0.4 eV per atom on average, and a compound carries its elements' errors in proportion.", "The states at the Fermi level are averaged over about 0.1 eV.", "The formation energy is relative to hcp Mg, ω-Ti (lower in r²SCAN than its usual form) and α-Ga.", "Our list of phases has no other structure of this formula, so none was compared."], "values": {"formation_energy_eV_per_atom": -0.365, "energy_above_hull_meV_per_atom": 57, "cohesive_energy_eV_per_atom": 3.72, "band_gap_eV": 0.0, "states_at_fermi_level_per_eV_per_atom": 0.34, "unenhanced_sommerfeld_coefficient_mJ_per_K2_per_mol_of_atoms": 0.81, "density_g_per_cm3": 5.12, "volume_Å3_per_atom": 16.85, "magnetic_order": "none", "dimensions_of_bonding": 3, "is_polar": false, "nearest_neighbours_Å": {"Ga–Ga": 2.45, "Ti–Ga": 2.63, "Mg–Ga": 2.75}, "neighbours": {"Mg": "4 Ga at 2.75 Å, 8 Ti at 3.10 Å and 2 Mg at 3.48 Å", "Ti": "6 Ga (2 at 2.63 and 4 at 2.74 Å), 4 Mg at 3.10 Å and 3 Ti (1 at 3.46 and 2 at 3.48 Å)", "Ga": "1 Ga at 2.45 Å, 6 Ti (2 at 2.63 and 4 at 2.74 Å) and 2 Mg at 2.75 Å"}, "lowest_mixture_of_other_formulas": [{"formula": "TiGa", "space_group": "P4/mmm", "share_of_atoms": 0.8, "formation_energy_eV_per_atom": -0.527, "structure_is_from": "the Materials Project"}, {"formula": "Mg", "share_of_atoms": 0.2}], "energy_above_that_mixture_meV_per_atom": 57}, "structure": {"cell": {"a": 6.957, "c": 3.48}, "sites": [["Mg", "2a", 0, 0, 0], ["Ti", "4h", 0.1758, 0.6758, 0.5], ["Ga", "4g", 0.3757, 0.8757, 0]], "relaxed_in": "r²SCAN", "before_relaxation": {"source": "a calculated one from the Alexandria database", "space_group": "P4/mbm", "cell": {"a": 7.002, "c": 3.496}, "sites": [["Mg", "2a", 0, 0, 0], ["Ti", "4h", 0.1748, 0.6748, 0.5], ["Ga", "4g", 0.3749, 0.8749, 0]]}}, "notes_on_the_results": {"notes": ["No lower state came from starting with parallel spins."]}, "run_times": {"relaxation_and_ground_state": ["The learned potential PET-MAD, first guess at the structure, which DFT may not use (10 atoms): 12 s on 4 vCPUs (AMD EPYC).", "r²SCAN single point, 5 runs (10 atoms): from 7 s (180 k-points, light settings) to 17 s (504 k-points) on 4 vCPUs (AMD EPYC), summing to 58 s.", "r²SCAN relaxation (10 atoms, 216 k-points, 5 steps): 20 s on 4 vCPUs (AMD EPYC).", "r²SCAN single point with band energies (10 atoms, 252 k-points, bands at 148 k-points): 7 s on 16 vCPUs (AMD EPYC).", "Together these used 7.9 vCPU-minutes."]}}